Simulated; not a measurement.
{"formula": "Mg2SbN3", "space_group": "Cmc2_1", "property": "point defect", "of": {"defect": "Mg on Sb's site"}, "method": {"name": "HSE06 supercell at one k-point, with the atoms held where r²SCAN left them after a search in PBEsol, and corrected for its size", "program": "VASP 6.6.1, with our DFT code for the band gap and the permittivities, and pydefect 0.10.1 for the correction", "known_error": "This sort of defect wasn't checked systematically, but donors' levels deeper than 0.1 eV were 0.3 eV from measured ones on average, and anion vacancies' 0.5 eV."}, "notes": ["Charges from +3 to −3 were calculated, in a supercell of 72 atoms whose images lie 10.3 Å apart. There, at one mean-value k-point, away from Γ, VASP relaxed 30 defect structures with PBEsol, and then, with r²SCAN, the best at each charge that the defect held. A relaxation stops, often at its first step in the second functional, once it is predicted to gain under 4 meV more in the first or 8 meV in the second, and that gain is counted. One that runs out of steps may have up to 50 meV left. The size correction (after Kumagai and Oba) uses a static permittivity of 8.1 to 10.4 by axis.", "VASP then ran HSE06 on seven of the defect's structures and on the perfect cell, with the atoms held. Those are the states that were stable in r²SCAN or might become so, and the hybrid hasn't tested any other charge. The valence-band top is the perfect cell's highest level, moved by r²SCAN's step from its k-point to the true top, and the gap of 2.7 eV is HSE06's by our DFT code. These values leave out spin–orbit coupling, which hardly changes the ground state's gap.", "Each charge's spin was chosen at a k-point that splits degenerate levels, and in PBEsol unless another came close there, so a higher one may be the true one. Only the nearest neighbours are listed, so longer bonds may be left out.", "The remaining notes are on the crystal's structure and ground state.", "The gap in r²SCAN is typically 20 to 30% too narrow, by our tests."], "caution": "Some of these results are doubtful; see the notes after them.", "values": {"host_band_gap_eV": 2.7, "stable_charges": null, "transition_levels": [{"charges": "+2/0", "above_valence_band_eV": null, "below_conduction_band_eV": null}, {"charges": "0/-1", "above_valence_band_eV": 1.92, "below_conduction_band_eV": 0.78}, {"charges": "-1/-2", "above_valence_band_eV": 1.98, "below_conduction_band_eV": 0.72}]}, "structure": {"cell": {"a": 10.257, "b": 5.897, "c": 5.357}, "sites": [["Mg", "8b", 0.1703, 0.1622, 0], ["Sb", "4a", 0, 0.3244, 0.4942], ["N", "4a", 0, 0.347, 0.8752], ["N", "8b", 0.1606, 0.1745, 0.3893]], "relaxed_in": "r²SCAN", "starting_structure": "a calculated one from the Materials Project"}, "ground_state": {"method": "r²SCAN", "program": "our DFT code", "energy_above_hull_meV_per_atom": 0, "magnetic_order": "none"}, "notes_on_the_results": {"notes": ["At a charge of +1 it was run only without spin, between two states that have spin. So a lower state there may have been missed, and the level that skips it isn't settled.", "As the Fermi level rises through the gap, the defect's charge seems to go from +2 to 0, then −1, then −2. (+2/0) isn't settled, and came out 1.59 eV above the valence-band top and 1.12 eV below the conduction-band bottom. It takes more than one electron at once, but there the charge +1 lies 0.02 eV higher, so near that a negative U isn't shown. (0/−1) lies 1.92 eV above the valence-band top and 0.78 eV below the conduction-band bottom. (−1/−2) lies 1.98 eV above the valence-band top and 0.72 eV below the conduction-band bottom.", "Counting from the valence-band top, the study from r²SCAN's energies, in the same gap, has (+2/0) at 1.51 eV; (0/−1) at 1.56 eV; (−1/−2) at 1.94 eV.", "At a charge of −2, with one unpaired electron and 86% of the atoms' spin on two N, it has 4 N at 2.05 to 2.08 Å, where Sb had 4 N at 1.95 to 2.05 Å. At a charge of −1, with two unpaired electrons and 76% of the atoms' spin on two N, it has 4 N at 2.04 to 2.10 Å, where Sb had 4 N at 1.95 to 2.05 Å. At a charge of 0, with one unpaired electron and 87% of the atoms' spin on two N, it has 4 N at 1.98 to 2.03 Å, where Sb had 4 N at 1.95 to 2.05 Å, and lies 0.4 Å off the site, and 2 N atoms have moved 1.1 Å off their sites, and two N have formed a bond of 1.42 Å. At a charge of +2, with one unpaired electron and 90% of the atoms' spin on two N, it has 4 N at 1.92 to 2.14 Å, where Sb had 4 N at 1.95 to 2.05 Å, and lies 0.5 Å off the site, and 2 N atoms have moved 1.1 to 1.2 Å off their sites, and two N have formed a bond of 1.20 Å.", "At a charge of +3, HSE06 leaves a force of 2.2 eV/Å, net of any in the perfect cell, on an atom of a localised state that misses being stable by 0.29 eV, so that state might gain up to some tenths of an eV by relaxing.", "The closed shell at a charge of −3 didn't come out stable, but may be, since in r²SCAN the size correction and the valence-band top's move to HSE06's come to over two thirds of its level's height.", "The charge −1 is stable by only 0.03 eV, which is within this method's error, so it may not be stable at all. HSE06 often makes so wide a gap too narrow, by a few tenths of an eV or, in the widest, by over 2 eV, so levels may lie further from one edge or both than is given, and one just inside the true gap may be missed.", "The remaining notes are on the crystal's structure and ground state.", "An estimate puts this formula's other structure higher. It rests on a stored DFT result in our DFT code's r²SCAN+rVV10, shifted by a fit to the scale of our DFT code's r²SCAN. Only the shift depends on a structure that a learned potential relaxed."]}, "run_times": {"this_property": ["Our DFT code, r²SCAN single point (12 atoms, 72 k-points): 8 s on 4 vCPUs (AMD EPYC).", "Our DFT code, HSE06 single point with band energies (12 atoms, 64 k-points, bands at 2 k-points): 38 s on 16 vCPUs (AMD EPYC).", "Our DFT code, r²SCAN single point with band energies (12 atoms, 150 k-points, bands at 4 k-points): 11 s on 4 vCPUs (AMD EPYC).", "Our DFT code, r²SCAN DFPT Γ-point phonons, permittivity and Born charges with their ground state (12 atoms, 96 k-points, further k-points of its own for the field's response): 3.0 min on 4 vCPUs (Intel Xeon Platinum 8488C).", "pydefect, finite-size charge corrections, 37 runs: 2 to 3 s each on 4 vCPUs (AMD EPYC), summing to 84 s.", "Its runs, timed or not, include those on the perfect crystal, and the semilocal search for the defect's structures."]}}